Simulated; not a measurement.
{"formula": "LaBiO4", "space_group": "P2_1/c", "property": "electric field gradients and quadrupole couplings", "method": {"name": "r²SCAN", "program": "dft", "known_error": "In our tests on 74 crystals, 83 quadrupole couplings of various elements lay typically 10% from the measured ones, and within 25% four times in five, though small ones can be far off."}, "notes": ["The gradients are for atoms at rest. Vzz is the tensor's principal value of largest size. A coupling is the size of eQVzz/h, for the isotope's tabulated quadrupole moment Q (Stone, IAEA, INDC(NDS)-0833, 2021, and for Bi arXiv:2503.19488). A site's number counts its element's sites in the structure's order. The gradients are calculated with harder PAW data than usual, which can change the gradients at elements other than Bi by about a tenth.", "Spin–orbit coupling is left out, which can move the gradients at and beside Bi. In our tests it moved some heavy elements' by next to nothing, and Bi's in Bi₂Se₃ by over half.", "The remaining notes are on the crystal's structure and ground state.", "The gap in r²SCAN is typically 20 to 30% too narrow, by our tests."], "caution": "Some of these results are doubtful; see the notes after them.", "values": {"sites": {"La": {"Vzz_1e21_V_per_m2": 11.8, "asymmetry": 0.32, "isotope": "139La", "quadrupole_coupling_size_MHz": 59.0, "highest_NQR_line_MHz": 12.5}, "Bi": {"Vzz_1e21_V_per_m2": 11.5, "asymmetry": 0.38, "Vzz_axis": "at 88° to its shortest bond (to O)", "isotope": "209Bi", "quadrupole_coupling_size_MHz": 117, "highest_NQR_line_MHz": 19.3}, "O1": {"Vzz_1e21_V_per_m2": 9.17, "asymmetry": 0.18, "isotope": "17O", "quadrupole_coupling_size_MHz": 5.68, "highest_NQR_line_MHz": 1.69}, "O2": {"Vzz_1e21_V_per_m2": 10.3, "asymmetry": 0.04, "isotope": "17O", "quadrupole_coupling_size_MHz": 6.4, "highest_NQR_line_MHz": 1.92}, "O3": {"Vzz_1e21_V_per_m2": 11.9, "asymmetry": 0.63, "isotope": "17O", "quadrupole_coupling_size_MHz": 7.39, "highest_NQR_line_MHz": 2.08}, "O4": {"Vzz_1e21_V_per_m2": 12.4, "asymmetry": 0.86, "isotope": "17O", "quadrupole_coupling_size_MHz": 7.68, "highest_NQR_line_MHz": 2.08}}}, "structure": {"cell": {"a": 7.945, "b": 5.706, "c": 8.001, "beta": 99.07}, "sites": [["La", "4e", 0.1429, 0.2323, 0.3959], ["Bi", "4e", 0.3375, 0.7304, 0.191], ["O", "4e", 0.1169, 0.5146, 0.1681], ["O", "4e", 0.1631, 0.5036, 0.626], ["O", "4e", 0.3283, 0.6259, 0.9365], ["O", "4e", 0.4305, 0.0958, 0.8063]], "relaxed_in": "r²SCAN", "starting_structure": "a calculated one from the Alexandria database"}, "ground_state": {"method": "r²SCAN", "program": "dft", "energy_above_hull_meV_per_atom": 0, "magnetic_order": "none"}, "notes_on_the_results": {"notes": ["By Löwdin's projections, Bi's p orbital along the axis of Vzz holds 0.55 electrons, and the two across it 0.56 each on average. These counts move charge from anions to cations, so they compare only between sites with like neighbours, and to about 0.03 electron. In our tests an imbalance of under 0.2 electron followed the gradient poorly.", "Where the asymmetry is near 1, Vzz's sign and axis say little."]}, "run_times": {"this_property": ["r²SCAN single point with electric field gradients (24 atoms, 120 k-points, 800 eV cutoff): 30 s on 16 vCPUs (AMD EPYC).", "r²SCAN single point (24 atoms, 120 k-points): 17 s on 16 vCPUs (AMD EPYC).", "Together these used 13 vCPU-minutes."]}}